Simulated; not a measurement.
{"formula": "Hf3TiPd12", "space_group": "P4/mmm", "property": "magnetic ground state among collinear orders", "method": {"name": "r²SCAN", "program": "dft", "known_error": "On metals with no moment on V to Ni or in an f shell in our tests, it told rightly whether a magnet has a net moment or is an antiferromagnet in 4 of 7, gave moments to 7 of 18 that have no magnetic order, and made weak magnets' moments several times too large. Its competing phases and elements may have used any of our builds. Put on one zero, their energies agreed within 0.13 meV per atom in nine of ten, but about one magnetic run in fifty ended in another state."}, "notes": ["The moments are spins alone, and a site's is that within a sphere whose radius is about 0.4 of its atom's shortest bond.", "The values with spin–orbit coupling rest on a further run, with no atom moved and the spins started along c. All the others leave it out.", "r²SCAN can give a metal moments that are too large, or that the real one lacks, and can choose the wrong order."], "caution": "Some of these results are doubtful; see the notes after them.", "values": {"magnetic_order": "antiferromagnetic", "kind_of_order_is_decided_in_this_method": false, "net_moment_μB_per_formula_unit": 0.0, "site_moments_μB": {"Ti": [0.39, -0.39]}, "with_spin_orbit": {"sizes_of_spin_moments_μB": {"Ti": 0.41}}, "without_it_on_the_same_k_points": {"sizes_of_spin_moments_μB": {"Ti": 0.41}}, "list_of_orders": [{"order": "the ground state's order (spins opposed in all of the Ti–Ti pairs at 3.96 Å and none at 15.83 Å)", "energy_meV_per_magnetic_atom": -0.4}, {"order": "spins opposed in all of the Ti–Ti pairs at 3.96 Å and all at 15.83 Å", "energy_meV_per_magnetic_atom": -0.2}, {"order": "parallel spins", "energy_meV_per_magnetic_atom": 0}, {"order": "spins opposed in none of the Ti–Ti pairs at 3.96 Å and all at 15.83 Å", "energy_meV_per_magnetic_atom": 1.5}]}, "structure": {"cell": {"a": 3.96, "c": 15.841}, "sites": [["Hf", "1a", 0, 0, 0], ["Hf", "2g", 0, 0, 0.2537], ["Ti", "1b", 0, 0, 0.5], ["Pd", "1c", 0.5, 0.5, 0], ["Pd", "1d", 0.5, 0.5, 0.5], ["Pd", "2h", 0.5, 0.5, 0.2518], ["Pd", "4i", 0, 0.5, 0.1259], ["Pd", "4i", 0, 0.5, 0.3781]], "relaxed_in": "r²SCAN", "starting_structure": "a calculated one from the Alexandria database"}, "ground_state": {"method": "r²SCAN", "program": "dft", "energy_above_hull_meV_per_atom": 12}, "notes_on_the_results": {"notes": ["By their coarse meshes of k-points, the list's energies can be several meV off.", "The magnetic order is undecided, since the lowest states are too close to rank with confidence. One of them has a net moment of 0.3 μB per formula unit, and the values are for another. Spins are opposed in all of the Ti–Ti pairs at 3.96 Å and in none at 5.60 Å. The spins form alternating (110) layers, 2.8 Å apart.", "This is the lowest state found from seven collinear starts. The list's distances and energies, per Ti, are from rougher runs with fewer k-points, on the structure relaxed from parallel spins. With the two compared states relaxed and with the full k-points, this state lies 1.6 meV per Ti below parallel spins. The list leaves out the state without moments, which lies at +26."]}}